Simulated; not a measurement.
{"formula": "CaAl2O4", "space_group": "P2_1/m", "property": "Seebeck coefficient against doping and temperature", "of": {"carriers": "holes"}, "method": {"name": "Boltzmann equation at a constant relaxation time, on HSE06's bands with spin–orbit coupling, as our own script fitted them to its levels and r²SCAN's", "program": "The DFT code and BoltzTraP2 26.3.1", "known_error": "In our only tests with gaps over 1 eV in r²SCAN, on three oxides and TiCoSb, whose gaps reach 2.2 eV, it fell short of all 14 measured coefficients, typically by a third."}, "notes": ["BoltzTraP2 interpolated the bands from 434 k-points that symmetry leaves distinct, and misses further points near the edges by about 4 meV.", "Each mass is that of one parabolic band with as many holes and the same conductivity or Seebeck coefficient.", "While one sign of carrier conducts, the coefficient depends on how the relaxation time changes with energy, and not on its length. The second set of values has scattering in proportion to the density of states, which in doped crystals missed measurements by more, nearly always falling short, and sometimes had the wrong sign.", "Doping only moves the Fermi level in the static crystal's bands, which is crude at 10²¹ per cm³. Phonon drag and polarons are left out, and whether the crystal can be so doped or so heated isn't calculated.", "The remaining notes are on the crystal's structure and ground state.", "The gap in r²SCAN is typically 20 to 30% too narrow, by our tests."], "caution": "Some of these results are doubtful; see the notes after them.", "values": {"net_doping_per_cm3": [1e+18, 1e+19, 1e+20, 1e+21], "seebeck_coefficient_microvolt_per_K": {"300 K": [590, 392, 194, 45], "600 K": [661, 463, 266, 103], "900 K": [724, 526, 330, 158]}, "seebeck_coefficient_with_scattering_by_density_of_states_microvolt_per_K": {"300 K": [574, 376, 179, 7], "600 K": [627, 429, 230, 36], "900 K": [666, 468, 270, 76]}, "seebeck_coefficient_by_axis_microvolt_per_K": {"best conducting": {"300 K": [588, 390, 192, 34], "600 K": [651, 452, 255, 79], "900 K": [700, 502, 305, 124]}, "second": {"300 K": [594, 396, 200, 64], "600 K": [680, 482, 287, 131], "900 K": [756, 557, 362, 192]}, "third": {"300 K": [656, 471, 333, 397], "600 K": [1025, 827, 621, 343], "900 K": [964, 765, 562, 331]}}, "conductivity_over_relaxation_time_1e18_per_ohm_m_s": {"300 K": [0.024, 0.24, 2.3, 17], "600 K": [0.02, 0.2, 1.9, 15], "900 K": [0.016, 0.16, 1.5, 12]}, "conductivity_over_relaxation_time_by_axis_1e18_per_ohm_m_s": {"best conducting": {"300 K": [0.053, 0.53, 5.1, 35], "600 K": [0.043, 0.43, 4.2, 29], "900 K": [0.031, 0.31, 3.0, 22]}, "second": {"300 K": [0.018, 0.18, 1.8, 15], "600 K": [0.016, 0.16, 1.6, 15], "900 K": [0.015, 0.15, 1.4, 13]}, "third": {"300 K": [3.1e-05, 0.00031, 0.0029, 0.25], "600 K": [0.00035, 0.0035, 0.04, 1.2], "900 K": [0.0011, 0.011, 0.12, 1.8]}}, "fermi_level_below_the_valence_band_top_eV": {"300 K": [-0.12, -0.06, 0.0, 0.16], "600 K": [-0.29, -0.17, -0.05, 0.13], "900 K": [-0.49, -0.31, -0.13, 0.08]}, "conductivity_mass_in_electron_masses": {"300 K": [1.2, 1.2, 1.2, 1.7], "600 K": [1.4, 1.4, 1.5, 1.9], "900 K": [1.8, 1.8, 1.9, 2.3]}, "seebeck_mass_in_electron_masses": {"300 K": [2.1, 2.1, 2.0, 1.5], "600 K": [1.8, 1.8, 1.8, 1.9], "900 K": [2.0, 2.0, 2.0, 2.2]}, "highest_power_factor_over_relaxation_time_1e10_W_per_m_K2_s": {"300 K": 8.8, "600 K": 17, "900 K": 31}, "doping_at_that_power_factor_per_cm3": {"300 K": 1e+20, "600 K": 4e+20, "900 K": 1e+21}, "seebeck_coefficient_at_that_power_factor_microvolt_per_K": {"300 K": 172, "600 K": 165, "900 K": 158}, "gap_of_these_bands_eV": 6.89}, "structure": {"cell": {"a": 5.559, "b": 3.761, "c": 7.052, "beta": 101.4}, "sites": [["Ca", "2e", 0.2313, 0.25, 0.4282], ["Al", "2e", 0.3464, 0.25, 0.8712], ["Al", "2e", 0.8442, 0.25, 0.8877], ["O", "2e", 0.0424, 0.25, 0.6969], ["O", "2e", 0.1433, 0.25, 0.0746], ["O", "2e", 0.5568, 0.25, 0.6934], ["O", "2e", 0.6421, 0.25, 0.0715]], "relaxed_in": "r²SCAN", "starting_structure": "a calculated one from the Materials Project"}, "ground_state": {"method": "r²SCAN", "program": "dft", "energy_above_hull_meV_per_atom": 0, "magnetic_order": "none"}, "notes_on_the_results": {"notes": ["The bands are r²SCAN's, corrected by a fit to HSE06's own levels at 72 k-points. Near the edges the fit misses a point that is left out of it by about 13 meV, on average.", "The bands have a gap of 6.89 eV, against a gap of 5.71 eV in r²SCAN with spin–orbit coupling.", "Within 0.3 eV of their top, the valence bands have maxima at the zone-boundary point k = (0, 0, 0.5) (one valley) and at a point near k = (0, 0.35, 0.5) (2 valleys, 0.22 eV lower). Here k is in the reciprocal axes of the conventional cell. Valleys with a barrier of under 15 meV between them count as one.", "The values without an axis are for grains of all orientations side by side. In so low a symmetry the axes are the conductivity's principal ones, which are found anew at each doping and temperature. It can conduct under 5% as well along the third as it does at best, so the coefficient there is of little use.", "The highest power factor is sought among the dopings of 10¹⁷ to 10²¹ per cm³ that give the coefficient the carriers' own sign, and leave the Fermi level within 0.5 eV of the gap. At 900 K it is still rising at one of those limits."]}, "run_times": {"this_property": ["r²SCAN+SOC single point with band energies, 6 runs (14 atoms, 60 k-points): from 14 s (bands at 43 k-points) to 59 s (bands at 129 k-points) on 16 vCPUs, summing to 3.4 min.", "Gaussian-process model of a hybrid's correction to the bands, 4 runs: 2 to 4 s each on 4 vCPUs (Intel Xeon), summing to 12 s.", "HSE06+SOC single point with band energies, 3 runs (14 atoms, 36 k-points, light settings): from 3.5 min (bands at 17 k-points) to 4.0 min (bands at 22 k-points) on 16 vCPUs (AMD EPYC), summing to 11 min.", "BoltzTraP2, band interpolation and Boltzmann transport (14 atoms, 10 bands, 434 irreducible k-points): 11 s on 4 vCPUs (Intel Xeon).", "BoltzTraP2, band interpolation and search for valleys (14 atoms, 10 bands, 434 irreducible k-points): 4 s on 4 vCPUs (Intel Xeon).", "Together these used 4.0 vCPU-hours."]}}